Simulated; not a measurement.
{"material": "amorphous SiO₂/largely crystalline HfO₂ with an oxide layer of 75% Ba and 25% Po", "family": "dipole layers between amorphous silica and largely crystalline hafnia", "design": {"dopant": "Ba", "codopant": "Po", "share": 25}, "added_cations_1e14_per_cm2": {"Ba": 5.44, "Po": 1.81}, "method": "Learned potentials made this structure. NEP89 quenched the two films, and PET-MAD relaxed them, and then, with every mass set to 25 u, melted the middle of the stack at 5000 K, held it at 3200 K for 4.5 ps, cooled it to 1400 K in 9 ps and then to 100 K, and relaxed it. r²SCAN at 500 eV (PAW, Γ point, dipole correction) then relaxed it for up to 12 steps, towards 0.12 eV/Å. Atoms tagged 0 stayed where the potentials put them, and those tagged 2 moved as one body. The undoped stacks' and crystalline oxides' values were calculated beforehand in the DFT code, with the same PAW files. A threshold shift is the vacuum step of a blank, which is the same stack with a layer of HfO₂, less this stack's.", "check_against_measurements": "This method missed its check: for six elements, differences between mean shifts were 0.32 V off, where 0.25 was allowed and predicting no change gives 0.44. That supports a large change's direction, and not its size. The other quantities are unchecked. No measured shift was compared for Ba. No measured shift was compared for Po.", "limits": "There is no silicon channel, gate metal or fixed charge, and the layer was put at the interface by hand. The potentials have no explicit long-range electrostatics. PET-MAD's energies favour large dipoles more than r²SCAN's do, so it probably exaggerates differences between layers. The slab's free faces can set its gap. The melt's height is fixed by an assumed volume for each oxide, which the added thickness mostly repeats.", "note": "This is one small glass. Its step scatters from glass to glass by 0.6 to 1.2 V, depending on the layer, so only the mean of many is a prediction. A state's shares are as the DFT code divides it among the atoms, and another division would give other shares.", "zero_of_the_shifts": "The blank only adds HfO₂ to HfO₂, which should shift nothing, yet its vacuum step lies 0.26 ± 0.05 V from that of the stack with no layer, for an unknown cause. So the zero of these shifts is unsure by about that much, and those from the blank were mostly more negative than the measured ones.", "threshold_shift_of_all_cells_V": {"mean": -1.208, "standard_error": 0.083, "cells": 128, "mean_from_the_stack_with_no_layer": -0.944}, "r2SCAN": {"vacuum_step_hafnia_less_silica_eV": 0.697, "slab_gap_eV": 3.411, "highest_filled_state_shares": {"O": 0.96, "Si": 0.0, "Hf": 0.04, "Po": 0.0, "Ba": 0.0}, "lowest_empty_state_shares": {"O": 0.64, "Si": 0.33, "Hf": 0.0, "Po": 0.0, "Ba": 0.03}, "threshold_shift_V": -2.256, "largest_force_left_eV_per_angstrom": 0.099, "dopants": {"Ba": {"effective_coordination_number": 5.83, "oxygen_bond_angstrom": 2.714, "share_of_its_oxygens_on_Si": 0.64, "share_of_its_oxygens_on_Hf": 0.39}, "Po": {"effective_coordination_number": 4.2, "oxygen_bond_angstrom": 2.136, "share_of_its_oxygens_on_Si": 0.4, "share_of_its_oxygens_on_Hf": 0.5}}, "Si_O_Si_bridges": 42, "oxygens_on_one_Si": 12, "O_O_bonds": 0}, "structure_from_the_learned_potentials": {"cell_angstrom": [10.5, 10.5, 30.0], "elements": "O O Si O O O O Si Si O O Si O O O Si O O Si Si Si O O Si O O O Si O O Si Si O O O O O Si Si O O O Si Si O O Si O O Si O O O O O O O O O Si O Si Si O O O O Si Si O O Si O Hf O Hf O Hf Hf O O Hf Hf O O O O Hf O O O O O O O Hf O Hf O Hf O Hf O O Hf O O Hf O O O Hf O Hf O O O O O Hf O O O Hf O O O O Hf Hf O Hf Hf Hf O O O Hf O O O O O Hf O O O O O Po O O O Ba Ba O O Ba Ba Po Ba Ba", "tags": "011101000101001110010010000011001100010010101110111010100001101011110111112211121121222211222112111112122111222222221111121112121221121222211222111111111111111111", "positions_angstrom": [[2.293, 9.936, 7.342], [7.022, 0.297, 10.745], [7.983, 7.92, 16.154], [3.109, 5.321, 10.986], [10.026, 10.475, 7.547], [9.942, 4.152, 16.305], [7.614, 9.796, 6.238], [3.198, 8.731, 6.747], [0.568, 2.601, 8.815], [3.469, 1.069, 12.52], [9.346, 1.275, 5.45], [3.811, 10.098, 11.811], [1.461, 1.271, 8.823], [9.196, 4.045, 5.582], [5.373, 2.903, 12.54], [6.9, 5.768, 9.816], [2.772, 6.999, 20.38], [6.15, 9.936, 8.394], [1.002, 10.329, 8.241], [3.788, 5.344, 15.354], [3.392, 6.002, 7.624], [3.493, 7.612, 7.9], [7.004, 4.833, 13.463], [0.441, 7.893, 5.947], [5.853, 1.203, 6.432], [0.282, 7.858, 7.589], [1.754, 5.787, 7.69], [6.083, 5.442, 6.889], [7.447, 7.088, 10.51], [4.43, 0.078, 10.331], [0.398, 6.431, 8.399], [9.341, 2.633, 6.371], [6.005, 5.0, 11.009], [3.761, 2.838, 10.461], [2.081, 8.043, 5.675], [0.166, 2.857, 7.273], [4.703, 9.292, 6.266], [3.056, 4.152, 9.844], [6.062, 10.117, 6.777], [10.09, 9.16, 5.366], [2.72, 3.501, 12.768], [6.029, 2.026, 8.893], [2.75, 5.147, 12.559], [9.2, 10.286, 6.142], [0.72, 9.437, 9.609], [1.555, 3.75, 9.412], [0.739, 9.376, 11.305], [9.614, 5.577, 7.803], [10.218, 10.431, 11.877], [3.861, 2.542, 12.046], [9.808, 2.729, 9.846], [6.267, 6.156, 8.332], [3.789, 5.699, 13.64], [4.55, 5.86, 6.422], [2.325, 9.394, 11.652], [10.116, 6.56, 5.435], [7.469, 5.895, 6.116], [5.995, 3.833, 6.893], [8.076, 2.392, 7.35], [5.873, 0.536, 9.679], [4.748, 9.235, 12.75], [9.087, 5.544, 6.227], [8.9, 3.857, 10.587], [3.85, 4.76, 8.593], [10.488, 7.894, 11.753], [7.853, 3.131, 11.592], [9.293, 8.329, 17.091], [0.225, 6.294, 11.504], [6.465, 2.39, 7.375], [8.003, 4.614, 9.479], [0.651, 6.44, 9.938], [6.577, 3.974, 12.197], [4.594, 2.46, 17.57], [8.18, 0.861, 20.575], [4.599, 0.584, 22.625], [8.091, 1.846, 24.204], [3.006, 0.895, 15.802], [2.228, 8.732, 19.463], [1.165, 5.727, 20.479], [6.337, 2.997, 24.632], [3.309, 6.727, 15.956], [6.424, 8.706, 19.132], [9.837, 4.432, 23.101], [8.646, 4.912, 18.69], [4.599, 5.834, 22.619], [9.844, 0.556, 24.578], [1.088, 0.59, 22.62], [4.593, 7.094, 24.201], [1.259, 2.262, 17.753], [7.934, 10.34, 18.73], [9.847, 8.247, 24.63], [8.095, 8.562, 22.817], [4.596, 8.561, 22.812], [6.387, 9.857, 20.98], [2.655, 9.072, 17.586], [4.592, 1.846, 24.204], [6.027, 1.004, 15.921], [4.466, 5.696, 20.402], [9.387, 2.21, 19.888], [2.846, 3.345, 18.707], [4.062, 4.873, 18.691], [1.089, 1.847, 24.202], [0.49, 7.454, 19.41], [1.088, 3.314, 22.811], [1.09, 7.097, 24.197], [3.13, 9.807, 20.855], [9.84, 4.963, 21.031], [6.5, 1.368, 17.88], [6.348, 0.556, 24.575], [4.591, 3.308, 22.809], [2.841, 5.804, 24.563], [9.844, 9.684, 23.104], [8.087, 5.84, 22.62], [2.84, 4.427, 23.098], [8.089, 3.313, 22.813], [1.083, 5.837, 22.617], [2.718, 4.112, 15.677], [2.753, 4.493, 20.95], [6.703, 8.055, 17.207], [1.504, 0.35, 17.108], [5.274, 7.339, 19.746], [2.841, 8.244, 24.629], [6.387, 1.785, 19.921], [4.676, 0.649, 20.492], [8.102, 7.613, 19.792], [6.342, 5.805, 24.577], [0.72, 10.058, 18.887], [6.341, 8.246, 24.634], [9.572, 8.931, 19.05], [6.347, 9.68, 23.106], [8.099, 0.589, 22.622], [9.805, 3.33, 18.303], [8.072, 5.686, 20.378], [6.34, 4.431, 23.103], [8.378, 6.425, 15.548], [9.839, 2.998, 24.63], [2.841, 0.555, 24.571], [8.093, 7.094, 24.205], [2.84, 2.996, 24.629], [5.215, 4.644, 15.646], [9.485, 9.817, 20.908], [1.094, 8.564, 22.807], [9.838, 5.806, 24.573], [2.844, 9.68, 23.104], [6.325, 4.838, 20.907], [3.38, 1.996, 19.966], [8.048, 2.522, 17.407], [1.066, 4.573, 18.818], [7.555, 8.798, 14.855], [7.955, 4.207, 15.594], [1.267, 5.812, 12.671], [9.677, 5.042, 11.454], [0.203, 0.319, 15.775], [0.73, 2.504, 14.594], [8.113, 0.472, 13.444], [5.173, 10.268, 18.628], [8.643, 2.792, 14.343], [4.554, 9.038, 15.813], [8.494, 9.152, 9.665], [4.44, 2.4, 15.543], [6.402, 7.261, 12.987], [0.724, 6.426, 16.618]]}, "structure_after_r2SCAN": {"cell_angstrom": [10.5, 10.5, 30.0], "elements": "O O Si O O O O Si Si O O Si O O O Si O O Si Si Si O O Si O O O Si O O Si Si O O O O O Si Si O O O Si Si O O Si O O Si O O O O O O O O O Si O Si Si O O O O Si Si O O Si O Hf O Hf O Hf Hf O O Hf Hf O O O O Hf O O O O O O O Hf O Hf O Hf O Hf O O Hf O O Hf O O O Hf O Hf O O O O O Hf O O O Hf O O O O Hf Hf O Hf Hf Hf O O O Hf O O O O O Hf O O O O O Po O O O Ba Ba O O Ba Ba Po Ba Ba", "tags": "011101000101001110010010000011001100010010101110111010100001101011110111112211121121222211222112111112122111222222221111121112121221121222211222111111111111111111", "positions_angstrom": [[2.293, 9.936, 7.342], [6.962, 0.315, 10.762], [7.695, 8.358, 15.986], [3.042, 5.405, 10.918], [10.026, 10.475, 7.547], [9.714, 4.752, 16.176], [7.614, 9.796, 6.238], [3.198, 8.731, 6.747], [0.568, 2.601, 8.815], [3.394, 1.156, 12.467], [9.346, 1.275, 5.45], [3.742, 10.189, 11.767], [1.461, 1.271, 8.823], [9.196, 4.045, 5.582], [5.36, 2.944, 12.513], [6.888, 5.784, 9.805], [2.43, 7.555, 20.14], [6.15, 9.936, 8.394], [1.002, 10.329, 8.241], [3.655, 5.853, 15.248], [3.392, 6.002, 7.624], [3.493, 7.612, 7.9], [6.852, 5.02, 13.331], [0.441, 7.893, 5.947], [5.853, 1.203, 6.432], [0.282, 7.858, 7.589], [1.754, 5.787, 7.69], [6.083, 5.442, 6.889], [7.444, 7.092, 10.511], [4.371, 0.122, 10.278], [0.398, 6.431, 8.399], [9.341, 2.633, 6.371], [5.927, 4.974, 10.879], [3.729, 2.886, 10.454], [2.081, 8.043, 5.675], [0.166, 2.857, 7.273], [4.703, 9.292, 6.266], [3.026, 4.188, 9.833], [6.062, 10.117, 6.777], [10.09, 9.16, 5.366], [2.779, 3.649, 12.771], [6.029, 2.026, 8.893], [2.744, 5.285, 12.503], [9.2, 10.286, 6.142], [0.733, 9.41, 9.573], [1.536, 3.768, 9.39], [0.706, 9.408, 11.264], [9.614, 5.577, 7.803], [10.132, 10.454, 11.733], [3.846, 2.617, 12.037], [9.802, 2.748, 9.846], [6.267, 6.156, 8.332], [3.739, 6.002, 13.503], [4.55, 5.86, 6.422], [2.274, 9.458, 11.63], [10.116, 6.56, 5.435], [7.469, 5.895, 6.116], [5.995, 3.833, 6.893], [8.076, 2.392, 7.35], [5.841, 0.545, 9.675], [4.66, 9.36, 12.733], [9.087, 5.544, 6.227], [8.871, 3.878, 10.564], [3.85, 4.76, 8.593], [10.472, 7.921, 11.74], [7.808, 3.188, 11.571], [9.03, 8.776, 16.86], [0.176, 6.321, 11.487], [6.465, 2.39, 7.375], [8.004, 4.643, 9.448], [0.63, 6.44, 9.935], [6.517, 4.053, 12.132], [4.316, 2.99, 17.425], [7.876, 1.405, 20.343], [4.245, 1.15, 22.361], [7.737, 2.412, 23.94], [2.743, 1.454, 15.619], [1.904, 9.275, 19.205], [0.815, 6.305, 20.253], [5.983, 3.563, 24.369], [3.179, 7.288, 15.7], [6.091, 9.246, 18.916], [9.483, 4.998, 22.838], [8.245, 5.421, 18.437], [4.244, 6.4, 22.356], [9.49, 1.122, 24.314], [0.734, 1.156, 22.357], [4.239, 7.66, 23.937], [0.968, 2.788, 17.51], [7.63, 10.881, 18.471], [9.492, 8.813, 24.367], [7.74, 9.128, 22.554], [4.242, 9.127, 22.549], [6.056, 10.401, 20.72], [2.34, 9.585, 17.321], [4.238, 2.412, 23.94], [5.798, 1.591, 15.706], [4.121, 6.26, 20.146], [9.114, 2.748, 19.71], [2.522, 3.911, 18.523], [3.716, 5.447, 18.417], [0.734, 2.413, 23.939], [0.164, 7.997, 19.166], [0.734, 3.88, 22.548], [0.736, 7.663, 23.934], [2.809, 10.366, 20.563], [9.486, 5.501, 20.747], [6.236, 1.892, 17.686], [5.994, 1.122, 24.312], [4.237, 3.874, 22.545], [2.486, 6.37, 24.299], [9.49, 10.25, 22.841], [7.733, 6.406, 22.357], [2.485, 4.993, 22.835], [7.734, 3.879, 22.55], [0.728, 6.403, 22.354], [2.517, 4.69, 15.57], [2.404, 5.048, 20.667], [6.42, 8.542, 17.021], [1.204, 0.864, 16.853], [4.89, 7.911, 19.472], [2.487, 8.81, 24.365], [6.093, 2.334, 19.689], [4.348, 1.2, 20.248], [7.771, 8.155, 19.551], [5.988, 6.371, 24.313], [0.392, 10.589, 18.604], [5.987, 8.812, 24.371], [9.245, 9.458, 18.814], [5.993, 10.246, 22.843], [7.745, 1.155, 22.359], [9.53, 3.909, 18.163], [7.712, 6.232, 20.124], [5.986, 4.997, 22.84], [7.97, 6.881, 15.318], [9.485, 3.564, 24.367], [2.487, 1.121, 24.308], [7.739, 7.66, 23.941], [2.486, 3.562, 24.365], [5.056, 5.12, 15.575], [9.164, 10.354, 20.65], [0.739, 9.13, 22.543], [9.484, 6.372, 24.309], [2.49, 10.246, 22.84], [5.965, 5.399, 20.639], [3.074, 2.571, 19.782], [7.83, 3.023, 17.211], [0.745, 5.144, 18.582], [7.29, 9.266, 14.702], [7.742, 4.603, 15.5], [1.213, 5.824, 12.648], [9.648, 5.055, 11.445], [-0.061, 0.818, 15.466], [0.544, 3.175, 14.536], [8.254, 0.795, 13.571], [4.876, 10.825, 18.356], [8.523, 3.199, 14.308], [4.358, 9.609, 15.56], [8.483, 9.215, 9.748], [4.192, 2.933, 15.422], [6.36, 7.478, 12.99], [0.58, 6.986, 16.443]]}, "run_times": ["melt and quench of 2 cells with the learned potential PET-MAD, 64 runs (162 atoms): 1,970 to 12,846 s each on 4 vCPUs (AMD EPYC, Intel Xeon).", "r²SCAN relaxation, 128 runs (162 atoms): 371 to 2,532 s each on 16 vCPUs (AMD EPYC, Intel Xeon).", "HSE06 single point, 4 runs (162 atoms): 584 to 1,464 s each on 16 vCPUs (AMD EPYC, Intel Xeon)."]}